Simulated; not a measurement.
{"formula": "Sr3Fe2O5", "space_group": "Immm", "property": "phonon spectrum", "method": {"name": "harmonic phonons by finite displacements in r²SCAN+U", "program": "The DFT code for the forces and phonopy 4.13 for the interpolation, with our own scripts for the force constants and sums", "known_error": "In our tests of r²SCAN on magnetic insulators, mostly with a U, the highest optical frequency at Γ, without any longitudinal shift, was typically 1% from the measured one and at worst 35% (17 crystals), and the entropy, which lacks the spins' part, up to 22% too low (4)."}, "notes": ["The force constants are from frozen waves at 6 distinct wavevectors, on a superlattice that is at least 7 Å across.", "Its magnetic state has less symmetry than its space group, as has any distortion that comes with it, which can split modes, and where it makes two kinds of one named point, the softer is listed.", "The LO–TO splitting is from Born charges and ε∞ found by perturbation theory with PBEsol+U, on the crystal as relaxed in PBEsol+U, with a U of 3.5 eV on Fe, so the longitudinal modes and the highest frequency are less sure than the rest.", "The optical frequencies at Γ are without the shift of the longitudinal modes.", "On a superlattice under 10 Å across the displacements may be off by 5% or more, since it has few of the long waves on which they rest.", "The sums over the modes are given whether or not the crystal survives to each temperature, and leave out anharmonicity, thermal expansion and the spins' part.", "An instability between the calculated wavevectors could be missed, as could a weak one to a uniform strain.", "The Debye temperature is that of a Debye spectrum with the same mean frequency, and can lie far from the usual one, which rests on the sound waves.", "The dispersion's lines are in the reciprocal axes of the conventional cell, and run from Γ up to the wave that doubles the primitive cell. A point with * is interpolated, which is least sure for the lowest branches, and can make a real mode imaginary. At ζ = 0 the longitudinal modes have their shift for that direction. On a superlattice under 10 Å across, a low mode with * can be off by half or more, as one was in our test of HfVGe. The moments make some equivalent directions unlike. Each line is only one of those, and its indices don't say which.", "Wavevectors q are in the reciprocal axes of the conventional cell.", "The remaining notes are on the crystal's structure and ground state.", "In our tests on oxides, the gap in r²SCAN with a U missed measured ones by 0.5 eV on average, and was about as often too wide as too narrow.", "r²SCAN+U can choose the wrong magnetic order, or give one to a crystal that really has none."], "caution": "The crystal's structure or ground state is in some doubt; see the notes after the results.", "structure": {"cell": {"a": 3.502, "b": 3.971, "c": 20.945}, "sites": [["Sr", "2a", 0, 0, 0], ["Sr", "4i", 0, 0, 0.1878], ["Fe", "4i", 0, 0, 0.4036], ["O", "2c", 0.5, 0.5, 0], ["O", "4i", 0, 0, 0.3073], ["O", "4j", 0.5, 0, 0.0955]], "relaxed_in": "r²SCAN+U (U = 2.5 eV on Fe)", "starting_structure": "a calculated one from the Materials Project"}, "values": {"has_imaginary_modes": false, "highest_frequency_cm-1": 644, "optical_frequencies_at_gamma_cm-1": [82, 85, 110, 111, 117, 159, 160, 162, 175, 177, 177, 179, 179, 199, 229, 268, 278, 281, 294, 318, 323, 423, 468, 513, 538, 545, 567], "highest_longitudinal_frequency_at_gamma_cm-1": 632, "frequencies_at_zone_boundary_cm-1": {"q = (0, 0, 1)": [43, 49, 61, 70, 94, 97, 102, 127, 133, 149, 163, 167, 177, 179, 187, 188, 196, 246, 269, 279, 280, 291, 324, 414, 429, 502, 538, 545, 564, 598], "q = (0, 1/2, 1/2)": [92, 100, 105, 120, 122, 130, 138, 145, 154, 172, 184, 186, 194, 207, 220, 224, 243, 258, 262, 268, 284, 321, 323, 376, 411, 463, 465, 486, 616, 643], "q = (1/2, 1/2, 0)": [102, 119, 126, 137, 146, 147, 161, 173, 174, 176, 176, 198, 199, 237, 240, 240, 244, 271, 272, 282, 287, 312, 317, 352, 378, 386, 423, 436, 569, 606], "q = (1/2, 0, 1/2)": [103, 110, 110, 117, 117, 129, 142, 147, 150, 169, 169, 180, 209, 212, 232, 239, 254, 303, 306, 310, 326, 336, 343, 361, 363, 450, 453, 506, 529, 538]}, "dispersion_cm-1": {"(ζ, 0, 0)": {"ζ = 0": [0, 0, 0, 82, 85, 110, 111, 121, 160, 162, 167, 175, 177, 179, 179, 199, 209, 229, 268, 278, 294, 318, 323, 373, 423, 468, 513, 538, 545, 567], "ζ = 1/2*": [102, 110, 110, 117, 118, 128, 142, 147, 149, 169, 171, 179, 209, 212, 230, 242, 253, 306, 310, 311, 312, 343, 350, 350, 366, 449, 453, 506, 529, 539], "ζ = 1": [43, 49, 61, 70, 94, 97, 102, 127, 133, 149, 163, 167, 177, 179, 187, 188, 196, 246, 269, 279, 280, 291, 324, 414, 429, 502, 538, 545, 564, 598]}, "(0, ζ, 0)": {"ζ = 0": [0, 0, 0, 82, 85, 110, 111, 117, 159, 160, 162, 175, 177, 179, 179, 190, 199, 229, 268, 281, 294, 312, 318, 402, 423, 468, 513, 538, 567, 632], "ζ = 1/2*": [92, 100, 105, 120, 121, 133, 136, 145, 155, 173, 182, 185, 195, 207, 220, 224, 243, 258, 261, 268, 285, 319, 327, 369, 422, 447, 477, 483, 616, 643], "ζ = 1": [43, 49, 61, 70, 94, 97, 102, 127, 133, 149, 163, 167, 177, 179, 187, 188, 196, 246, 269, 279, 280, 291, 324, 414, 429, 502, 538, 545, 564, 598]}, "(0, 0, ζ)": {"ζ = 0": [0, 0, 0, 82, 85, 110, 111, 117, 159, 160, 162, 175, 177, 177, 179, 179, 211, 229, 268, 278, 281, 294, 323, 415, 423, 513, 538, 545, 549, 591], "ζ = 1/2*": [23, 34, 51, 67, 92, 92, 123, 124, 139, 155, 163, 170, 177, 179, 184, 185, 201, 240, 268, 279, 280, 292, 323, 414, 427, 507, 538, 545, 557, 594], "ζ = 1": [43, 49, 61, 70, 94, 97, 102, 127, 133, 149, 163, 167, 177, 179, 187, 188, 196, 246, 269, 279, 280, 291, 324, 414, 429, 502, 538, 545, 564, 598]}}, "density_of_states": {"bin_width_cm-1": 40, "percent_of_modes": [0, 2, 11, 15, 15, 12, 9, 9, 4, 4, 5, 5, 2, 2, 2, 3, 0]}, "mean_frequency_cm-1": 260, "mean_frequency_by_element_cm-1": {"Sr": 145, "Fe": 222, "O": 345}, "debye_temperature_of_the_mean_frequency_K": 499, "widest_gap_cm-1": 0, "zero_point_energy_meV_per_atom": 48.4, "vibrational_free_energy_meV_per_atom": {"50 K": 48, "100 K": 46, "200 K": 34, "298 K": 13, "600 K": -92, "1000 K": -289}, "vibrational_entropy_J_per_K_mol_atoms": {"50 K": 1.4, "100 K": 6.4, "200 K": 16.7, "298 K": 24.7, "600 K": 40.8, "1000 K": 53.2}, "isochoric_heat_capacity_J_per_K_mol_atoms": {"50 K": 3.8, "100 K": 11.0, "200 K": 18.5, "298 K": 21.5, "600 K": 24.0, "1000 K": 24.6}, "isochoric_specific_heat_at_298_K_J_per_g_K": 0.472, "mean_on_site_force_constant_N_per_m": {"Sr": 122, "Fe": 192, "O": 129}, "rms_displacement_along_one_axis_at_298_K_Å": {"Sr": 0.076, "Fe": 0.071, "O": 0.089}, "rms_displacement_along_one_axis_at_0_K_Å": {"Sr": 0.039, "Fe": 0.04, "O": 0.061}, "rms_displacement_by_axis_at_298_K_Å": {"Sr": {"a": 0.076, "b": 0.079, "c": 0.073}, "Fe": {"a": 0.082, "b": 0.063, "c": 0.067}, "O": {"a": 0.11, "b": 0.078, "c": 0.076}}}, "ground_state": {"method": "r²SCAN+U", "program": "dft", "energy_above_hull_meV_per_atom": 15, "magnetic_order": "antiferromagnetic"}, "notes_on_the_results": {"notes": ["The zone's boundary is listed only where a wave doubles the cell. The softest mode there has 55% of its kinetic energy on Sr, 28% on Fe and 17% on O, and moves the atoms mostly along a.", "The spectrum has no gap wider than 6 cm⁻¹.", "The forces are those of its calculated antiferromagnetic order at 0 K.", "The remaining notes are on the crystal's structure and ground state.", "The lowest calculated mixture of competing phases rests on the fitted energy of Fe, with which that metal's compounds are usually off by 0.1 eV for each of its atoms, and seldom by over 0.3. Alloys and other metal-rich compounds of Fe are left out in r²SCAN+U, and one of them might lower the mixture."]}, "run_times": {"this_property": ["r²SCAN+U single point, 89 runs (spin-polarised): from 19 s (20 atoms, 96 k-points) to 2.6 min (40 atoms, 48 k-points) on 16 vCPUs (AMD EPYC), summing to 95 min.", "PBEsol+U single point, 6 runs (20 atoms, spin-polarised): from 6 s (20 k-points, light settings) to 39 s (160 k-points) on 4 vCPUs, summing to 1.8 min.", "PBEsol+U search for the lowest filling of the orbitals, 2 runs (20 atoms, 10 k-points, spin-polarised, light settings): 3 to 5 s each on 4 vCPUs (AMD EPYC 9R45).", "PBEsol+U relaxation, 2 runs (20 atoms, spin-polarised): 13 s (72 k-points, 2 steps) and 63 s (40 k-points, 6 steps) on 4 vCPUs (AMD EPYC).", "PBEsol+U single point with band energies (20 atoms, 162 k-points, bands at 148 k-points, spin-polarised): 27 s on 16 vCPUs (AMD EPYC).", "PBEsol+U single point with band energies, 2 runs (20 atoms, 162 k-points, spin-polarised): 31 s (bands at 15 k-points) and 38 s (bands at 35 k-points) on 4 vCPUs (Intel Xeon 6975P-C).", "PBEsol+U DFPT permittivity and Born charges with their ground state (20 atoms, 108 k-points, 960-point k-mesh for the field's response in a reduced basis, spin-polarised): 11 min on one H100 GPU.", "phonopy, phonon spectrum and thermal properties from given force constants (10 atoms): 3 s on 4 vCPUs (Intel Xeon).", "phonopy, phonon density of states from given force constants (10 atoms): 2 s on 4 vCPUs (Intel Xeon).", "phonopy, phonon dispersion from given force constants (10 atoms): 1 s on 4 vCPUs (Intel Xeon).", "Together these used 26 vCPU-hours and 11 min of an H100."]}}